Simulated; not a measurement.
{"formula": "K2Y2NpSe6", "space_group": "C2/m", "property": "relaxed structure and formation energy", "method": {"name": "r²SCAN+rVV10", "program": "dft", "known_error": "On compounds of Pa to Cm in our tests, with or without rVV10, it missed over 50 measured formation enthalpies by 0.07 to 0.08 eV per atom and 147 volumes by 2.2% on average."}, "notes": ["A learned potential took the relaxation's first steps, and DFT finished it. No distortion of lower symmetry was looked for, except any that an order of spins or orbitals brings, so the crystal may be unstable against one.", "The values with spin–orbit coupling rest on a further run, with no atom moved and the spins started along c. All the others leave it out. With Pa to Cm we haven't tested the coupling's effect on the formation energy against measurement, and it can differ much between functionals and between programs.", "The hull is built from a list of measured and predicted phases of these elements, in the same method. Most of those were relaxed by a learned potential and then loosely by DFT, which in a few left the potential's cell as it was.", "In our tests the cohesive energies of 22 transition metals missed by 0.4 eV per atom on average, and a compound carries its elements' errors in proportion.", "In our tests the cohesive energies of Th to Cm missed by up to 1 eV per atom.", "A label such as Se1 counts that element's sites, in the structure's order.", "The formation energy is relative to bcc K, hcp Y (ferromagnetic in r²SCAN+rVV10, unlike the real metal; the moments lower that metal by about 40 meV per Y atom), α-Np and trigonal Se.", "Our list of phases has no other structure of this formula, so none was compared.", "A partly filled 5f shell has several states in r²SCAN, and a calculation can end in one that is up to 0.1 eV per atom above the lowest, with another gap and another ranking of the magnetic orders.", "The moments on neptunium are the spins alone, without the orbital moment, which opposes the spin and is usually as large or larger. The real moments on neptunium, and their order, may be quite different, or they may vanish.", "Neptunium has no stable isotope, so this crystal is radioactive.", "With spin–orbit coupling a gap in r²SCAN+rVV10 is usually too narrow, so it needn't be nearer the real one than the gap without.", "r²SCAN+rVV10 can choose the wrong magnetic order, or give one to a crystal that really has none."], "caution": "Some of these results are doubtful; see the notes after them.", "structure": {"cell": {"a": 7.175, "b": 12.411, "c": 8.04, "beta": 107.49}, "sites": [["K", "4g", 0, 0.1684, 0], ["Y", "4h", 0, 0.3335, 0.5], ["Np", "2c", 0, 0, 0.5], ["Se", "4i", 0.2602, 0, 0.296], ["Se", "8j", 0.2335, 0.1647, 0.7044]], "relaxed_in": "r²SCAN+rVV10", "before_relaxation": {"source": "a calculated one from the Alexandria database", "space_group": "C2/m", "cell": {"a": 7.227, "b": 12.495, "c": 8.223, "beta": 107.29}, "sites": [["K", "4g", 0, 0.1685, 0], ["Y", "4h", 0, 0.3334, 0.5], ["Np", "2c", 0, 0, 0.5], ["Se", "4i", 0.26, 0, 0.2999], ["Se", "8j", 0.2317, 0.1646, 0.7007]]}}, "values": {"formation_energy_eV_per_atom": -1.924, "energy_above_hull_meV_per_atom": 22, "cohesive_energy_eV_per_atom": 4.8, "band_gap_eV": 1.48, "gap_is_direct": true, "least_direct_gap_eV": 1.48, "density_g_per_cm3": 4.7, "volume_Å3_per_atom": 31.04, "magnetic_order": "antiferromagnetic", "kind_of_order_is_decided_in_this_method": true, "net_moment_μB_per_formula_unit": 0.0, "formation_energy_with_spin_orbit_eV_per_atom": -1.92, "band_gap_with_spin_orbit_eV": 1.31, "dimensions_of_bonding": 3, "is_polar": false, "nearest_neighbours_Å": {"Np–Se": 2.83, "Y–Se": 2.87, "K–Se": 3.29}, "neighbours": {"K": "6 Se (4 at 3.29 and 2 at 3.30 Å) [KSe₆ octahedron, angles 77 to 103°]", "Y": "6 Se at 2.87 Å [YSe₆ octahedron, angles 86 to 93°]", "Np": "6 Se at 2.83 Å [NpSe₆ octahedron]", "Se1": "1 Np at 2.83 Å, 2 Y at 2.87 Å and 2 K at 3.29 Å", "Se2": "1 Np at 2.83 Å, 2 Y at 2.87 Å and 2 K at 3.29 and 3.30 Å"}, "lowest_mixture_of_other_formulas": [{"formula": "KYSe2", "space_group": "R-3m", "share_of_atoms": 0.727, "formation_energy_eV_per_atom": -2.06, "structure_is_by_analogy": true}, {"formula": "NpSe2", "space_group": "Pbcm", "share_of_atoms": 0.273, "formation_energy_eV_per_atom": -1.643, "structure_is_by_analogy": true}], "energy_above_that_mixture_meV_per_atom": 22}, "notes_on_the_results": {"notes": ["Through its 6 Se, Y shares edges with 3 Y and 3 Np. Through its 6 Se, Np shares edges with 6 Y. That count leaves out K.", "The relaxed crystal is itself among the listed phases, one from Alexandria.", "Its gap is called direct or indirect in the zone of the magnetic cell, which is twice as large as the crystal's primitive cell and folds its bands. r²SCAN puts the filled 5f levels of neptunium too high and the empty ones too low, so the real gap may be much wider than r²SCAN's.", "Its band edges weren't searched for again with spin–orbit coupling, so its gap with that may be too wide."]}, "run_times": {"relaxation_and_ground_state": ["The learned potential PET-OMat, first guess at the structure, which DFT may not use (11 atoms): 8 s on 4 vCPUs (AMD EPYC).", "r²SCAN+rVV10 single point, 6 runs (11 atoms, spin-polarised): from 97 s (24 k-points, light settings) to 3.2 min (24 k-points) on 4 vCPUs (Intel Xeon), summing to 12 min.", "r²SCAN+rVV10 single point, 8 runs (spin-polarised): from 36 s (22 atoms, 12 k-points, light settings) to 1.9 min (22 atoms, 64 k-points) on 16 vCPUs, summing to 8.5 min.", "r²SCAN+rVV10 relaxation (11 atoms, 24 k-points, spin-polarised, 6 steps): 2.4 min on 16 vCPUs (Intel Xeon).", "r²SCAN+rVV10 single point with band energies, 3 runs (22 atoms, spin-polarised): from 1.7 min (64 k-points, bands at 38 k-points) to 4.5 min (64 k-points, bands at 68 k-points) on 16 vCPUs, summing to 7.9 min.", "r²SCAN+rVV10+SOC single point with band energies (22 atoms, 12 k-points, bands at 11 k-points): 4.8 min on 16 vCPUs (AMD EPYC).", "Together these used 7.1 vCPU-hours."]}}